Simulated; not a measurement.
{"material": "amorphous SiO₂/largely crystalline HfO₂ with an oxide layer of 75% Dy and 25% Gd", "family": "dipole layers between amorphous silica and largely crystalline hafnia", "design": {"dopant": "Gd", "codopant": "Dy", "share": 75}, "added_cations_1e14_per_cm2": {"Dy": 5.44, "Gd": 1.81}, "method": "Learned potentials made this structure. NEP89 quenched the two films, and PET-MAD relaxed them, and then, with every mass set to 25 u, melted the middle of the stack at 5000 K, held it at 3200 K for 4.5 ps, cooled it to 1400 K in 9 ps and then to 100 K, and relaxed it. r²SCAN in VASP at 420 eV (PAW, Γ point, dipole correction) then relaxed it for up to 12 steps, towards 0.12 eV/Å. Atoms tagged 0 stayed where the potentials put them, and those tagged 2 moved as one body. A threshold shift is the vacuum step of a blank, which is the same stack with a layer of HfO₂, less this stack's. The learned potential is poor for open 4f shells, so it melted Y in place of Dy, and only the DFT relaxation tells the two apart. There Dy is trivalent, with its 4f electrons held in the core, so their levels are left out of the gap. The learned potential is poor for open 4f shells, so it melted Y in place of Gd, and only the DFT relaxation tells the two apart. There Gd is trivalent, with its 4f electrons held in the core, so their levels are left out of the gap. Our DFT code has no PAW file of Eu, Gd or Yb with 4f in the core, so VASP calculated these cells. The undoped ones are our DFT code's.", "check_against_measurements": "This method missed its check: for six elements, differences between mean shifts were 0.32 V off, where 0.25 was allowed and predicting no change gives 0.44. That supports a large change's direction, and not its size. The other quantities are unchecked. Measured with Dy alone, in other stacks: about −0.25 V from a 1 nm cap, of which an unknown share reached the interface (Van Elshocht et al., Journal of Vacuum Science and Technology B 27, 209, 2009). Measured with Gd alone, in other stacks: about −0.35 V from a cap of unknown dose, though +0.11 V without the gate's silicon overlayer (Caraveo-Frescas et al., Applied Physics Letters, 2012).", "limits": "There is no silicon channel, gate metal or fixed charge, and the layer was put at the interface by hand. The potentials have no explicit long-range electrostatics. PET-MAD's energies favour large dipoles more than r²SCAN's do, so it probably exaggerates differences between layers. The slab's free faces can set its gap. The melt's height is fixed by an assumed volume for each oxide, which the added thickness mostly repeats.", "note": "This is one small glass. Its step scatters from glass to glass by 0.6 to 1.2 V, depending on the layer, so only the mean of many is a prediction. A state's shares are of its weight inside VASP's PAW spheres, and another division would give other shares.", "caution": "Some of these results are doubtful; see the notes after them.", "zero_of_the_shifts": "The blank only adds HfO₂ to HfO₂, which should shift nothing, yet its vacuum step lies 0.26 ± 0.05 V from that of the stack with no layer, for an unknown cause. So the zero of these shifts is unsure by about that much, and those from the blank were mostly more negative than the measured ones.", "threshold_shift_of_all_cells_V": {"mean": -0.451, "standard_error": 0.075, "cells": 128, "mean_from_the_stack_with_no_layer": -0.186}, "r2SCAN": {"vacuum_step_hafnia_less_silica_eV": -0.811, "slab_gap_eV": 3.813, "highest_filled_state_shares": {"O": 0.91, "Si": 0.0, "Hf": 0.04, "Dy": 0.03, "Gd": 0.02}, "lowest_empty_state_shares": {"O": 0.21, "Si": 0.0, "Hf": 0.78, "Dy": 0.0, "Gd": 0.01}, "threshold_shift_V": -0.073, "largest_force_left_eV_per_angstrom": 0.147, "dopants": {"Dy": {"effective_coordination_number": 5.0, "oxygen_bond_angstrom": 2.216, "share_of_its_oxygens_on_Si": 0.2, "share_of_its_oxygens_on_Hf": 0.76}, "Gd": {"effective_coordination_number": 4.41, "oxygen_bond_angstrom": 2.241, "share_of_its_oxygens_on_Si": 0.11, "share_of_its_oxygens_on_Hf": 0.89}}, "Si_O_Si_bridges": 45, "oxygens_on_one_Si": 6, "O_O_bonds": 0}, "structure_from_the_learned_potentials": {"cell_angstrom": [10.5, 10.5, 29.0], "elements": "O Si O O O O Si O O O Si O O Si O O Si Si Si O O Si O O O Si Si O Si O O O Si O O Si Si O O Si O Si O Si O O O O Si Si O O Si O O Si O O Si O O O O O O O Si O O O Si O O O Hf O O O O O Hf O O Hf O O Hf O O O Hf O O O Hf O O O Hf O Hf O O O O O O O O O O O Hf O O Hf Hf Hf O O Hf O O Hf Hf Hf Hf Hf Hf Hf O O O Hf Hf Hf O O O O O O Hf O Dy Dy Dy O O Gd O Dy O O O O O O Gd Dy O O Dy O", "tags": "01001000101100110111010010110011010010011000100000010010000101110110111111221222111211221221211221211122211212222211212222212122211111112111121211111111111111111111", "positions_angstrom": [[7.891, 5.193, 6.247], [9.257, 2.074, 10.48], [6.822, 0.282, 7.977], [1.609, 0.13, 7.928], [1.992, 1.454, 10.144], [0.536, 1.276, 5.806], [8.693, 3.921, 6.911], [8.406, 7.182, 7.948], [0.877, 6.97, 11.567], [0.491, 7.145, 7.841], [8.59, 4.848, 9.944], [7.826, 1.769, 9.791], [2.058, 3.404, 5.297], [9.74, 7.282, 8.887], [9.478, 6.17, 10.025], [7.14, 8.96, 9.828], [4.563, 2.6, 8.186], [1.22, 8.28, 10.685], [3.248, 4.97, 11.599], [7.052, 5.16, 10.269], [5.439, 8.671, 7.68], [1.103, 6.35, 13.049], [3.94, 5.146, 5.159], [1.858, 6.798, 5.568], [2.825, 5.432, 10.07], [4.308, 0.776, 5.857], [5.827, 6.074, 10.816], [2.65, 5.772, 12.871], [6.03, 9.64, 8.831], [7.02, 7.79, 5.774], [6.185, 9.94, 12.073], [1.355, 9.487, 11.772], [7.302, 1.797, 8.243], [10.343, 8.534, 9.77], [4.41, 7.724, 5.413], [0.564, 7.515, 6.244], [7.142, 8.689, 11.438], [9.622, 7.086, 5.617], [4.414, 2.258, 5.108], [3.226, 2.148, 10.894], [1.019, 7.609, 14.098], [1.221, 1.483, 8.73], [6.127, 2.892, 8.284], [3.434, 6.524, 5.894], [4.866, 5.108, 11.682], [3.928, 3.719, 7.231], [5.436, 10.142, 5.5], [4.317, 1.161, 7.449], [8.194, 6.815, 6.368], [3.628, 3.622, 5.642], [8.135, 2.38, 6.959], [3.858, 8.948, 12.237], [0.884, 2.815, 6.226], [3.536, 6.479, 7.504], [10.196, 1.634, 9.234], [1.424, 10.497, 6.306], [8.848, 4.271, 8.472], [2.868, 0.084, 5.569], [5.616, 8.594, 6.064], [9.205, 3.686, 10.929], [0.703, 9.109, 5.987], [6.422, 7.266, 11.727], [4.019, 1.064, 11.791], [4.824, 10.07, 9.834], [10.112, 3.799, 6.138], [4.118, 2.727, 9.702], [3.399, 6.678, 9.146], [1.507, 2.741, 7.743], [4.961, 6.776, 9.635], [8.486, 8.752, 12.236], [4.636, 10.095, 11.455], [2.493, 7.953, 9.666], [5.645, 6.808, 17.583], [2.046, 9.415, 17.462], [10.104, 0.577, 22.362], [8.356, 9.961, 22.075], [5.354, 3.75, 16.455], [6.604, 9.639, 23.887], [8.355, 7.237, 21.883], [8.351, 1.988, 21.876], [2.706, 9.37, 13.861], [0.625, 8.369, 19.416], [1.81, 4.582, 18.491], [4.853, 8.492, 23.464], [9.916, 6.192, 20.126], [9.689, 3.478, 19.13], [1.352, 8.493, 23.468], [1.352, 4.715, 22.078], [8.585, 0.249, 14.452], [4.853, 9.962, 22.072], [8.352, 3.238, 23.462], [3.168, 6.929, 17.947], [8.354, 4.712, 22.076], [7.885, 3.899, 14.509], [8.371, 4.94, 19.306], [3.104, 1.946, 23.831], [3.108, 7.197, 23.84], [6.563, 0.658, 20.214], [6.603, 5.826, 22.366], [6.209, 8.599, 15.803], [7.208, 3.209, 16.152], [8.071, 5.149, 17.378], [4.851, 4.714, 22.076], [6.6, 7.198, 23.835], [6.602, 1.946, 23.829], [7.131, 3.306, 19.513], [6.247, 1.624, 15.361], [4.849, 7.239, 21.88], [8.078, 8.137, 18.86], [4.851, 1.988, 21.876], [10.099, 1.945, 23.834], [1.352, 9.963, 22.075], [3.102, 0.577, 22.36], [1.35, 7.241, 21.885], [2.962, 0.288, 20.15], [0.981, 8.219, 16.174], [8.354, 8.491, 23.466], [9.738, 0.581, 16.023], [3.102, 9.639, 23.888], [1.349, 1.99, 21.878], [4.852, 3.238, 23.461], [10.105, 9.638, 23.891], [10.1, 7.196, 23.844], [9.304, 8.337, 20.246], [10.102, 5.828, 22.369], [1.459, 6.401, 19.067], [1.351, 3.241, 23.464], [6.605, 0.575, 22.36], [3.102, 5.829, 22.368], [1.296, 10.248, 19.102], [3.138, 8.143, 15.398], [3.051, 6.23, 20.369], [4.034, 0.128, 14.551], [5.274, 3.196, 20.024], [4.872, 6.674, 19.59], [4.834, 0.078, 19.377], [6.602, 4.387, 23.889], [4.583, 4.689, 19.067], [4.534, 2.023, 18.711], [9.637, 9.001, 16.453], [0.558, 6.617, 17.178], [10.102, 4.386, 23.892], [4.435, 8.396, 16.987], [3.101, 4.387, 23.891], [4.229, 1.701, 16.236], [8.597, 1.614, 19.346], [10.02, 10.007, 12.895], [4.764, 10.36, 17.385], [4.755, 8.624, 19.208], [7.714, 7.389, 16.896], [0.132, 5.154, 13.423], [0.639, 3.237, 17.306], [0.371, 1.089, 17.901], [9.608, 1.457, 11.917], [2.791, 3.41, 11.796], [0.951, 10.163, 14.71], [8.321, 1.656, 17.137], [9.926, 10.455, 20.208], [6.393, 10.262, 14.43], [9.612, 3.336, 13.504], [6.663, 5.873, 20.283], [10.341, 2.395, 15.342], [3.646, 4.867, 17.121], [2.594, 3.109, 16.376]]}, "structure_after_r2SCAN": {"cell_angstrom": [10.5, 10.5, 29.0], "elements": "O Si O O O O Si O O O Si O O Si O O Si Si Si O O Si O O O Si Si O Si O O O Si O O Si Si O O Si O Si O Si O O O O Si Si O O Si O O Si O O Si O O O O O O O Si O O O Si O O O Hf O O O O O Hf O O Hf O O Hf O O O Hf O O O Hf O O O Hf O Hf O O O O O O O O O O O Hf O O Hf Hf Hf O O Hf O O Hf Hf Hf Hf Hf Hf Hf O O O Hf Hf Hf O O O O O O Hf O Dy Dy Dy O O Gd O Dy O O O O O O Gd Dy O O Dy O", "tags": "01001000101100110111010010110011010010011000100000010010000101110110111111221222111211221221211221211122211212222211212222212122211111112111121211111111111111111111", "positions_angstrom": [[7.891, 5.193, 6.247], [9.273, 2.047, 10.44], [6.822, 0.282, 7.977], [1.609, 0.13, 7.928], [1.955, 1.497, 10.155], [0.536, 1.276, 5.806], [8.693, 3.921, 6.911], [8.406, 7.182, 7.948], [0.902, 7.025, 11.485], [0.491, 7.145, 7.841], [8.611, 4.839, 9.948], [7.82, 1.772, 9.792], [2.058, 3.404, 5.297], [9.74, 7.282, 8.887], [9.486, 6.172, 10.027], [7.136, 8.927, 9.805], [4.563, 2.6, 8.186], [1.264, 8.323, 10.596], [3.255, 4.965, 11.58], [7.073, 5.128, 10.283], [5.439, 8.671, 7.68], [1.105, 6.389, 12.96], [3.94, 5.146, 5.159], [1.858, 6.798, 5.568], [2.829, 5.424, 10.053], [4.308, 0.776, 5.857], [5.844, 6.042, 10.816], [2.647, 5.803, 12.819], [6.03, 9.64, 8.831], [7.02, 7.79, 5.774], [6.187, 9.94, 11.994], [1.44, 9.541, 11.65], [7.302, 1.797, 8.243], [10.342, 8.563, 9.735], [4.41, 7.724, 5.413], [0.564, 7.515, 6.244], [7.136, 8.666, 11.415], [9.622, 7.086, 5.617], [4.414, 2.258, 5.108], [3.215, 2.151, 10.894], [1.027, 7.655, 13.991], [1.221, 1.483, 8.73], [6.127, 2.892, 8.284], [3.434, 6.524, 5.894], [4.873, 5.08, 11.675], [3.928, 3.719, 7.231], [5.436, 10.142, 5.5], [4.317, 1.161, 7.449], [8.194, 6.815, 6.368], [3.628, 3.622, 5.642], [8.135, 2.38, 6.959], [3.884, 8.884, 12.118], [0.884, 2.815, 6.226], [3.536, 6.479, 7.504], [10.175, 1.611, 9.167], [1.424, 10.497, 6.306], [8.848, 4.271, 8.472], [2.868, 0.084, 5.569], [5.616, 8.594, 6.064], [9.259, 3.66, 10.891], [0.703, 9.109, 5.987], [6.43, 7.242, 11.72], [3.994, 1.041, 11.767], [4.817, 10.107, 9.791], [10.112, 3.799, 6.138], [4.11, 2.717, 9.698], [3.421, 6.664, 9.133], [1.507, 2.741, 7.743], [4.984, 6.734, 9.622], [8.464, 8.75, 12.239], [4.634, 10.088, 11.406], [2.522, 7.96, 9.587], [5.762, 6.72, 17.356], [2.224, 9.419, 17.28], [10.241, 0.454, 22.061], [8.493, 9.838, 21.774], [5.464, 3.712, 16.272], [6.741, 9.516, 23.586], [8.492, 7.115, 21.582], [8.489, 1.865, 21.575], [2.791, 9.402, 13.751], [0.745, 8.302, 19.14], [1.929, 4.547, 18.27], [4.99, 8.369, 23.163], [10.039, 6.105, 19.855], [9.812, 3.374, 18.992], [1.49, 8.371, 23.167], [1.49, 4.592, 21.777], [8.726, 0.257, 14.328], [4.99, 9.839, 21.771], [8.49, 3.116, 23.161], [3.251, 6.887, 17.69], [8.491, 4.59, 21.774], [7.967, 3.858, 14.33], [8.497, 4.809, 19.108], [3.242, 1.824, 23.53], [3.245, 7.075, 23.539], [6.734, 0.494, 19.941], [6.74, 5.704, 22.065], [6.325, 8.468, 15.586], [7.32, 3.179, 15.988], [8.209, 4.998, 17.183], [4.988, 4.591, 21.775], [6.737, 7.076, 23.534], [6.74, 1.824, 23.528], [7.222, 3.197, 19.263], [6.368, 1.602, 15.224], [4.987, 7.116, 21.579], [8.198, 8.076, 18.605], [4.988, 1.865, 21.574], [10.237, 1.822, 23.533], [1.49, 9.84, 21.774], [3.24, 0.454, 22.059], [1.487, 7.118, 21.584], [3.12, 0.195, 19.9], [1.122, 8.17, 16.061], [8.492, 8.368, 23.165], [9.921, 0.566, 15.859], [3.239, 9.517, 23.587], [1.487, 1.867, 21.577], [4.989, 3.116, 23.16], [10.242, 9.515, 23.59], [10.238, 7.073, 23.543], [9.43, 8.251, 19.977], [10.24, 5.706, 22.068], [1.592, 6.345, 18.864], [1.489, 3.118, 23.163], [6.742, 0.453, 22.059], [3.239, 5.706, 22.067], [1.432, 10.188, 18.905], [3.223, 8.124, 15.22], [3.2, 6.135, 20.098], [4.149, 0.103, 14.408], [5.364, 3.153, 19.761], [5.005, 6.587, 19.322], [4.994, -0.021, 19.126], [6.74, 4.264, 23.588], [4.686, 4.618, 18.776], [4.658, 1.919, 18.488], [9.811, 9.005, 16.292], [0.64, 6.552, 16.977], [10.24, 4.263, 23.59], [4.58, 8.328, 16.773], [3.238, 4.264, 23.59], [4.358, 1.667, 16.091], [8.711, 1.504, 19.112], [10.095, 9.95, 12.799], [5.008, 10.274, 17.145], [4.843, 8.532, 18.945], [7.862, 7.258, 16.629], [0.116, 5.207, 13.316], [0.751, 3.183, 17.15], [0.502, 1.033, 17.721], [9.668, 1.405, 11.846], [2.792, 3.411, 11.804], [1.064, 10.203, 14.563], [8.476, 1.65, 16.929], [10.058, 10.358, 19.954], [6.543, 10.221, 14.32], [9.722, 3.312, 13.392], [6.783, 5.76, 20.005], [10.488, 2.395, 15.176], [3.73, 4.83, 16.844], [2.694, 3.049, 16.189]]}, "notes_on_the_results": {"known_limit": "Where our DFT code holds a lanthanide's 4f shell in the core, it uses pslibrary's PAW files with an added f projector. That projector was set by agreement with VASP, so a repeat in VASP isn't wholly independent. "}, "run_times": ["melt and quench of 2 cells with the learned potential PET-MAD, 64 runs (164 atoms): 3,601 to 6,739 s each on 4 vCPUs (AMD EPYC).", "r²SCAN relaxation in VASP, 128 runs (164 atoms): 1,107 to 6,938 s each on 16 vCPUs (AMD EPYC, Intel Xeon).", "HSE06 single point in VASP, 4 runs (164 atoms): 1,391 to 2,169 s each on 16 vCPUs (AMD EPYC, Intel Xeon)."]}